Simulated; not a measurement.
{"formula": "RbNa2BiF6", "space_group": "R3", "property": "electric field gradients and quadrupole couplings", "method": {"name": "r²SCAN", "program": "dft", "known_error": "In our tests on 74 crystals, 83 quadrupole couplings of various elements lay typically 10% from the measured ones, and within 25% four times in five, though small ones can be far off."}, "notes": ["The gradients are for atoms at rest. Vzz is the tensor's principal value of largest size. A coupling is the size of eQVzz/h, for the isotope's tabulated quadrupole moment Q (Stone, IAEA, INDC(NDS)-0833, 2021, and for Bi arXiv:2503.19488). A site's number counts its element's sites in the structure's order. The gradients are calculated with harder PAW data than usual, which can change the gradients at elements other than Bi by about a tenth.", "Spin–orbit coupling is left out, which can move the gradients at and beside Bi. In our tests it moved some heavy elements' by next to nothing, and Bi's in Bi₂Se₃ by over half.", "The remaining notes are on the crystal's structure and ground state.", "Without spin–orbit coupling, the gap in r²SCAN of a compound of Pb, Bi or Po can be far wider than the real one, as it is in PbTe and Bi₂Te₃.", "With spin–orbit coupling a gap in r²SCAN is usually too narrow, so it needn't be nearer the real one than the gap without."], "structure": {"cell": {"a": 6.12, "c": 15.097}, "sites": [["Rb", "3a", 0, 0, 0], ["Na", "3a", 0, 0, 0.2307], ["Na", "3a", 0, 0, 0.7443], ["Bi", "3a", 0, 0, 0.526], ["F", "9b", 0.0327, 0.3322, 0.8164], ["F", "9b", 0.1232, 0.7416, 0.2953]], "relaxed_in": "r²SCAN", "starting_structure": "a calculated one from the Alexandria database"}, "values": {"sites": {"Rb": {"Vzz_1e21_V_per_m2": 3.1, "asymmetry": 0.0, "isotope": "87Rb", "quadrupole_coupling_size_MHz": 10.0, "highest_NQR_line_MHz": 5.0}, "Na1": {"Vzz_1e21_V_per_m2": 1.01, "asymmetry": 0.0, "isotope": "23Na", "quadrupole_coupling_size_MHz": 2.54, "highest_NQR_line_MHz": 1.27}, "Na2": {"Vzz_1e21_V_per_m2": -0.054, "asymmetry": 0.0, "isotope": "23Na", "quadrupole_coupling_size_MHz": 0.135, "highest_NQR_line_MHz": 0.067}, "Bi": {"Vzz_1e21_V_per_m2": -18.4, "asymmetry": 0.0, "Vzz_axis": "along c", "isotope": "209Bi", "quadrupole_coupling_size_MHz": 188, "highest_NQR_line_MHz": 31.3}, "F1": {"Vzz_1e21_V_per_m2": 3.82, "asymmetry": 0.41}, "F2": {"Vzz_1e21_V_per_m2": 7.49, "asymmetry": 0.14}}}, "ground_state": {"method": "r²SCAN", "program": "dft", "energy_above_hull_meV_per_atom": 16, "magnetic_order": "none"}, "notes_on_the_results": {"notes": ["By Löwdin's projections, Bi's p orbital along the axis of Vzz holds 0.48 electrons, and the two across it 0.43 each on average. These counts move charge from anions to cations, so they compare only between sites with like neighbours, and to about 0.03 electron. In our tests an imbalance of under 0.2 electron followed the gradient poorly."]}, "run_times": {"this_property": ["r²SCAN single point with electric field gradients (10 atoms, 6×6×6 k-mesh, 800 eV cutoff): 52 s on 4 vCPUs (Intel Xeon).", "r²SCAN single point (10 atoms, 6×6×6 k-mesh): 39 s on 4 vCPUs (Intel Xeon).", "Together these used 6.1 vCPU-minutes."]}}